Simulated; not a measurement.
{"formula": "ZnV3O8", "space_group": "P2_1/m", "property": "magnetic ordering temperature, exchange couplings and magnons", "method": {"name": "r²SCAN+U (U = 1 eV on V) fit to collinear orders' energies, with a classical Monte Carlo", "program": "The DFT code and UppASD 6.0.2", "known_error": "On oxides and fluorides with a U it was mostly too low, and came within a quarter of the measured ordering temperature for 7 of 9 in our first test but only 1 of 11 in a second, where it gave 0.1 to 2 times the measured one, and it was far too high for a ferromagnetic iodide."}, "notes": ["These values belong to the calculated collinear order, which may well not be the real one, and another order would have others.", "The couplings are from the energies of collinear orders, with the relaxed crystal held. 14 runs were made, in cells of up to 48 atoms. The k-meshes have 32 to 70 points.", "The Curie–Weiss temperature is much rougher than an ordering temperature, and can have the wrong sign where couplings compete.", "A coupling's neighbours are the number of such pairs that an atom of its first site has, on average.", "With the same couplings, quantum spins S would have mean-field and Curie–Weiss temperatures (S + 1)/S times as large as these classical ones.", "With a U the couplings and magnons may still be too strong. Classical spins order too low, which can hide that in the temperature.", "An element's sites are numbered as they come in the structure.", "The remaining notes are on the crystal's structure and ground state.", "r²SCAN+U can choose the wrong magnetic order, or give one to a crystal that really has none.", "A U can give moments to a compound with one d electron that really has none, as it does the metal SrVO₃, and VO₂, whose ions really pair."], "caution": "Some of these results are doubtful; see the notes after them.", "structure": {"cell": {"a": 6.875, "b": 3.551, "c": 12.477, "beta": 94.11}, "sites": [["Zn", "2e", 0.0346, -0.25, 0.3085], ["V", "2e", 0.3117, 0.25, 0.5059], ["V", "2e", 0.6168, 0.25, 0.8746], ["V", "2e", 0.7444, 0.25, 0.1204], ["O", "2e", 0.1393, 0.25, 0.405], ["O", "2e", 0.2072, 0.25, 0.6204], ["O", "2e", 0.3307, 0.25, 0.8511], ["O", "2e", 0.4585, 0.25, 0.0939], ["O", "2e", 0.6061, 0.25, 0.5047], ["O", "2e", 0.7228, 0.25, 0.7616], ["O", "2e", 0.8114, 0.25, 0.9935], ["O", "2e", 0.9381, 0.25, 0.2096]], "relaxed_in": "r²SCAN+U (U = 1 eV on V)", "starting_structure": "a calculated one from the Open Quantum Materials Database"}, "values": {"curie_temperature_K": null, "mean_field_temperature_K": 31, "curie_weiss_temperature_K": 31, "model_keeps_the_order": true, "magnon_bandwidth_meV": 28, "mean_spins_with_what_they_induce_μB": {"V2": 1.0}, "chief_couplings": [{"pair": "V2–V2", "distance_Å": 3.55, "neighbours": 2, "J_meV": 2.89}, {"pair": "V2–V2", "distance_Å": 4.03, "neighbours": 2, "J_meV": 1.13}, {"pair": "V2–V2", "distance_Å": 6.19, "neighbours": 2, "J_meV": 0.02}, {"pair": "V2–V2", "distance_Å": 6.87, "neighbours": 2, "J_meV": 0.0}]}, "ground_state": {"method": "r²SCAN+U", "program": "dft", "energy_above_hull_meV_per_atom": 37, "magnetic_order": "ferromagnetic", "kind_of_order_is_decided_in_this_method": false}, "notes_on_the_results": {"notes": ["They are fitted to E = −Σ J e·e over pairs of unit vectors, so a positive J favours parallel spins. There are 5 couplings, out to 9.5 Å, which take in those of longer bonds. Of the couplings, 1 is too small to tell from none, and taken as none. The fit has no separate term for 2 bonds within that reach, the shortest at 6.44 Å, so their couplings are either missing or taken in by others. The fit misses the energies by 0.00 meV per spin, where those energies span 6.9 meV per spin.", "All of one atom's couplings add up to: V2 +8.10 meV.", "In the model this order is stable against every small turn, so no spiral, canting or other order lies lower.", "In a classical Monte Carlo (UppASD) it orders at 4.1 K, against 31 K in mean field. Its couplings of over a twentieth of the strongest join the spins only into chains. The Monte Carlo's figure then rests on what little holds the order together, and on the shape of the sample that was simulated, so it isn't given as a value. Whether and where the real crystal orders would also depend on quantum fluctuations and on the anisotropy, which is left out.", "The magnons are from linear spin-wave theory without anisotropy, and some spins twist almost freely, at least in one direction, so no stiffness is given for the long waves.", "The remaining notes are on the crystal's structure and ground state.", "The crystal's relaxation moved far from the starting structure.", "The crystal lies 37 meV per atom above another structure of this formula, a measured one (COD 1525827) in space group Iba2.", "The magnetic order is undecided, since the lowest states are too close to rank with confidence."]}, "run_times": {"this_property": ["r²SCAN+U single point, 14 runs (spin-polarised): from 17 s (24 atoms, 70 k-points) to 68 s (48 atoms, 36 k-points) on 16 vCPUs, summing to 9.2 min.", "UppASD, classical Heisenberg Monte Carlo temperature scan with the model's ground state and spin waves (2 spins and 8 couplings per cell, supercells of some thousands of spins): 37 s on 16 vCPUs (AMD EPYC).", "Together these used 2.6 vCPU-hours."]}}